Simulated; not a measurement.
{"formula": "Hf2Co2Sn", "space_group": "P4/mbm", "property": "plasma frequency and Fermi velocity", "method": {"name": "r²SCAN", "program": "The DFT code and BoltzTraP2 26.3.1", "known_error": "In our tests on 28 metals, its plasma frequencies missed the measured ones by 13% in the median and were mostly too high, most of all in the magnets Fe and FeSn, at 1.7 and 2.6 times the measured."}, "notes": ["BoltzTraP2 interpolated the bands from 500 irreducible k-points. The sums over the Fermi surface are at 300 K, without spin–orbit coupling. The plasma frequency is Drude's, unscreened. All electrons are taken to have one mean free path λ, which isn't calculated. Correlations that make electrons heavier are left out.", "These are the figures of the magnetic order that is given, and can change much with that order.", "The remaining notes are on the crystal's structure and ground state.", "r²SCAN puts the magnetic metals Cr, Fe and Co too low in energy beside many of their compounds, so one that has been made can seem unstable, most of all where that element is among its competing phases.", "r²SCAN can give a metal moments that are too large, or that the real one lacks, and can choose the wrong order."], "structure": {"cell": {"a": 7.106, "c": 3.351}, "sites": [["Hf", "4g", 0.1711, 0.6711, 0], ["Co", "4h", 0.38, 0.88, 0.5], ["Sn", "2b", 0, 0, 0.5]], "relaxed_in": "r²SCAN", "starting_structure": "a calculated one from the Alexandria database"}, "values": {"plasma_frequency_eV": 2.82, "rms_fermi_velocity_1e5_m_per_s": 4.77, "resistivity_times_mean_free_path_1e-16_ohm_m2": 31.7, "lowest_plasma_frequency_eV": 1.73, "highest_plasma_frequency_eV": 4.23, "resistivity_times_mean_free_path_along_best_axis_1e-16_ohm_m2": 15.5, "resistivity_times_mean_free_path_along_worst_axis_1e-16_ohm_m2": 66.6}, "ground_state": {"method": "r²SCAN", "program": "dft", "energy_above_hull_meV_per_atom": 33, "magnetic_order": "antiferromagnetic"}, "notes_on_the_results": {"notes": ["The plasma frequency is 1.73 eV in the ab plane and 4.23 along c, with a root mean square of 2.82. On their own k-mesh, these sums have 0.23 states per eV and atom at the Fermi level.", "The resistivity times λ is 66.6 × 10⁻¹⁶ Ω m² in the ab plane and 15.5 along c, with a harmonic mean of 31.7."]}, "run_times": {"this_property": ["r²SCAN single point with band energies, 5 runs (10 atoms, 500 k-points, spin-polarised): from 45 s (bands at 84 k-points) to 70 s (bands at 500 k-points) on 16 vCPUs (Intel Xeon), summing to 4.8 min.", "BoltzTraP2, band interpolation and Boltzmann transport, 3 runs (10 atoms, 10 bands): from 4 s (84 irreducible k-points) to 6 s (500 irreducible k-points) on 4 vCPUs (Intel Xeon), summing to 14 s.", "Together these used 78 vCPU-minutes."]}}